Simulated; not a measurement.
{"formula": "NaUSb2S6", "space_group": "R3", "property": "band gap", "method": {"name": "HSE06, without phonons or spin–orbit coupling", "program": "dft", "known_error": "We have no test on such magnets, and in our tests on four magnetic dioxides of actinides HSE06 missed the measured gap by 0.3 eV on average."}, "notes": ["The least direct gap is taken within one spin.", "Spin–orbit coupling, which is left out, splits a partly filled f shell, and may change this gap markedly.", "Coordinates of k are in the reciprocal axes of the conventional cell.", "The remaining notes are on the crystal's structure and ground state.", "A partly filled 5f shell has several states in r²SCAN, and a calculation can end in one that is up to 0.1 eV per atom above the lowest, with another gap and another ranking of the magnetic orders.", "The ground state's moments on uranium are the spins alone, without the orbital moments that spin–orbit coupling brings. The real moments on uranium, and their order, may be quite different, or they may vanish.", "r²SCAN puts the filled 5f levels of uranium too high and the empty ones too low, so the real gap may be much wider than r²SCAN's.", "r²SCAN+rVV10 can choose the wrong magnetic order, or give one to a crystal that really has none."], "caution": "The crystal's structure or ground state is in some doubt; see the notes after the results.", "structure": {"cell": {"a": 7.02, "c": 18.357}, "sites": [["Na", "3a", 0, 0, 0], ["U", "3a", 0, 0, 0.4839], ["Sb", "3a", 0, 0, 0.302], ["Sb", "3a", 0, 0, 0.8092], ["S", "9b", 0.0005, 0.2835, 0.3897], ["S", "9b", 0.0541, 0.7059, 0.5556]], "relaxed_in": "r²SCAN+rVV10", "starting_structure": "a calculated one from the Alexandria database"}, "values": {"band_gap_eV": 1.96, "gap_type": "between opposite spins", "valence_top_at": "Γ", "conduction_bottom_at": "zone-boundary point k = (0.5, 0, 0.5)", "least_direct_gap_eV": 2.1, "least_direct_gap_at": "Γ", "band_gap_with_spin_orbit_eV": null}, "ground_state": {"method": "r²SCAN+rVV10", "program": "dft", "energy_above_hull_meV_per_atom": 83, "band_gap_eV": 1.33, "band_gap_with_spin_orbit_eV": 1.11, "magnetic_order": "ferromagnetic", "kind_of_order_is_decided_in_this_method": false}, "notes_on_the_results": {"notes": ["The valence top is in the minority spin, and the conduction bottom in the other.", "HSE06 with spin–orbit coupling isn't set up here for magnets. The change that the coupling makes in r²SCAN+rVV10 would leave a gap of 1.74 eV, but what it does to this partly filled shell there needn't hold in HSE06.", "The remaining notes are on the crystal's structure and ground state.", "The magnetic order is undecided, since the lowest states are too close to rank with confidence. The spins lie 7.0 Å or more apart and hardly couple, so they would be paramagnetic at all but the lowest temperatures.", "The gap depends on the order: in r²SCAN+rVV10 and on the same k-points, another state, with opposed spins and no net moment, has a gap that is 0.06 eV wider."]}, "run_times": {"this_property": ["HSE06 single point with band energies, 2 runs (10 atoms, 3×3×3 k-mesh, bands at 3 k-points, spin-polarised): 87 s to 2.8 min each on 16 vCPUs (Intel Xeon).", "PBEsol+U single point, 2 runs (10 atoms, 2×2×2 k-mesh, spin-polarised): 14 to 59 s each on 4 vCPUs (Intel Xeon).", "PBEsol+U search for the lowest filling of the orbitals (10 atoms, 2×2×2 k-mesh, spin-polarised, light settings): 27 s on 4 vCPUs (Intel Xeon).", "Together these used 75 vCPU-minutes."]}}